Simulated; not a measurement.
{"formula": "VFeAs2", "space_group": "Pmc2_1", "property": "electric field gradients and quadrupole couplings", "method": {"name": "r²SCAN", "program": "dft", "known_error": "In our tests on 74 crystals, none a known magnet or with a U, 83 quadrupole couplings lay typically 10% from the measured ones, but small ones can be far off, and in four salts with nearly degenerate d orbitals Fe's Mössbauer splittings were mostly 1.6 to 3 times too large."}, "notes": ["The gradients are for atoms at rest. Vzz is the tensor's principal value of largest size. A coupling is the size of eQVzz/h, for the isotope's tabulated quadrupole moment Q (Stone, IAEA, INDC(NDS)-0833, 2021). A site's number counts its element's sites in the structure's order.", "The gradients are those of the magnetic state, whose order, uneven filling of the orbitals or slight distortion can give a site a gradient or an asymmetry that the structure's symmetry forbids. Where it makes a site's atoms differ, the largest is given. An NQR line leaves out the hyperfine field of that order, which would split it.", "The remaining notes are on the crystal's structure and ground state.", "r²SCAN puts the magnetic metals Cr, Fe and Co too low in energy beside many of their compounds, so one that has been made can seem unstable, most of all where that element is among its competing phases.", "r²SCAN can give a metal moments that are too large, or that the real one lacks, and can choose the wrong order."], "caution": "Some of these results are doubtful; see the notes after them.", "structure": {"cell": {"a": 3.41, "b": 6.166, "c": 5.899}, "sites": [["V", "2a", 0, 0.039, 0], ["Fe", "2b", 0.5, 0.4557, 0.0056], ["As", "2a", 0, 0.3349, 0.2879], ["As", "2b", 0.5, 0.1741, 0.7217]], "relaxed_in": "r²SCAN", "starting_structure": "a calculated one from the Materials Project"}, "values": {"sites": {"V": {"Vzz_1e21_V_per_m2": -3.09, "asymmetry": 0.62, "isotope": "51V", "quadrupole_coupling_size_MHz": 3.89, "highest_NQR_line_MHz": 0.8}, "Fe": {"Vzz_1e21_V_per_m2": -2.49, "asymmetry": 0.4}, "As1": {"Vzz_1e21_V_per_m2": -7.39, "asymmetry": 0.39, "Vzz_axis": "at 16° to its shortest bond (to V)", "isotope": "75As", "quadrupole_coupling_size_MHz": 55.6, "highest_NQR_line_MHz": 28.5}, "As2": {"Vzz_1e21_V_per_m2": 5.81, "asymmetry": 0.47, "Vzz_axis": "towards a neighbouring Fe", "isotope": "75As", "quadrupole_coupling_size_MHz": 43.7, "highest_NQR_line_MHz": 22.7}}}, "ground_state": {"method": "r²SCAN", "program": "dft", "energy_above_hull_meV_per_atom": 37, "magnetic_order": "antiferromagnetic"}, "notes_on_the_results": {"notes": ["By Löwdin's projections, As1's p orbital along the axis of Vzz holds 1.33 electrons, and the two across it 1.25 each on average; As2's p orbital along the axis of Vzz holds 1.25 electrons, and the two across it 1.29 each on average. These counts move charge from anions to cations, so they compare only between sites with like neighbours, and to about 0.03 electron. In our tests an imbalance of under 0.2 electron followed the gradient poorly.", "At V and Fe, a coarser mesh of k-points may change the gradient by up to a quarter, or by 0.04 × 10²¹ V/m² where it is small."]}, "run_times": {"this_property": ["r²SCAN single point with electric field gradients, 2 runs (16 atoms, spin-polarised): 4.0 min (360 k-points) and 4.1 min (784 k-points) on 16 vCPUs (Intel Xeon).", "r²SCAN single point (16 atoms, 360 k-points, spin-polarised): 2.5 min on 16 vCPUs (Intel Xeon).", "Together these used 2.8 vCPU-hours."]}}